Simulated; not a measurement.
{"formula": "CrCo5Al4", "space_group": "P4/mmm", "property": "relaxed structure and formation energy", "method": {"name": "r²SCAN", "program": "dft", "known_error": "On magnetic metals in our tests, it missed measured formation enthalpies by 0.08 eV per atom and volumes by 2% on average. Its competing phases and elements may have used any of our builds. Put on one zero, their energies agreed within 0.13 meV per atom in nine of ten, but about one magnetic run in fifty ended in another state."}, "notes": ["A learned potential took the relaxation's first steps, and DFT finished it. No distortion of lower symmetry was looked for, except any that an order of spins or orbitals brings, so the crystal may be unstable against one.", "The hull is built from a list of measured and predicted phases of these elements, in the same method. Most of those were relaxed by a learned potential and then loosely by DFT, which in a few left the potential's cell as it was.", "In our tests the cohesive energies of 22 transition metals missed by 0.4 eV per atom on average, and a compound carries its elements' errors in proportion.", "The states at the Fermi level are averaged over about 0.1 eV.", "A label such as Co1 counts that element's sites, in the structure's order.", "The formation energy is relative to antiferromagnetic bcc Cr, ferromagnetic fcc Co (lower in r²SCAN than its usual form) and fcc Al.", "Our list of phases has no other structure of this formula, so none was compared.", "r²SCAN puts the magnetic metals Cr, Fe and Co too low in energy beside many of their compounds, so one that has been made can seem unstable, most of all where that element is among its competing phases. In our tests, the formation energies of CoSb, Co₂P, Zr₂Co, HfCo₂, FeGe, FeSi and Cr₃Si lay about 0.1 to 0.2 eV per atom above measured ones, but those of Pt's alloys with Cr or Fe (CrPt₃, FePt, FePt₃ and Fe₃Pt) lay about as far below.", "r²SCAN can give a metal moments that are too large, or that the real one lacks, and can choose the wrong order."], "caution": "Some of these results are doubtful; see the notes after them.", "structure": {"cell": {"a": 2.824, "c": 14.262}, "sites": [["Cr", "1a", 0, 0, 0], ["Co", "1d", 0.5, 0.5, 0.5], ["Co", "2h", 0.5, 0.5, 0.0985], ["Co", "2h", 0.5, 0.5, 0.3016], ["Al", "2g", 0, 0, 0.1995], ["Al", "2g", 0, 0, 0.4003]], "relaxed_in": "r²SCAN", "before_relaxation": {"source": "a calculated one from the Alexandria database", "space_group": "P4/mmm", "cell": {"a": 2.845, "c": 14.382}, "sites": [["Cr", "1a", 0, 0, 0], ["Co", "1d", 0.5, 0.5, 0.5], ["Co", "2h", 0.5, 0.5, 0.0973], ["Co", "2h", 0.5, 0.5, 0.3005], ["Al", "2g", 0, 0, 0.1992], ["Al", "2g", 0, 0, 0.3998]]}}, "values": {"formation_energy_eV_per_atom": -0.387, "energy_above_hull_meV_per_atom": 43, "cohesive_energy_eV_per_atom": 4.54, "band_gap_eV": 0.0, "states_at_fermi_level_per_eV_per_atom": 0.37, "unenhanced_sommerfeld_coefficient_mJ_per_K2_per_mol_of_atoms": 0.87, "density_g_per_cm3": 6.64, "volume_Å3_per_atom": 11.38, "magnetic_order": "ferromagnetic", "kind_of_order_is_decided_in_this_method": false, "net_moment_μB_per_formula_unit": 3.69, "dimensions_of_bonding": 3, "is_polar": false, "nearest_neighbours_Å": {"Co–Al": 2.44, "Cr–Co": 2.44}, "neighbours": {"Cr": "8 Co at 2.44 Å, 4 Cr at 2.82 Å and 2 Al at 2.84 Å", "Co1": "8 Al at 2.45 Å and 6 Co (4 at 2.82 and 2 at 2.83 Å)", "Co2": "4 Cr at 2.44 Å, 4 Al at 2.46 Å and 6 Co (1 at 2.81, 4 at 2.82 and 1 at 2.90 Å)", "Co3": "8 Al (4 at 2.44 and 4 at 2.47 Å) and 6 Co (4 at 2.82, 1 at 2.83 and 1 at 2.90 Å)", "Al1": "8 Co (4 at 2.46 and 4 at 2.47 Å), 5 Al (4 at 2.82 and 1 at 2.86 Å) and 1 Cr at 2.84 Å", "Al2": "8 Co (4 at 2.44 and 4 at 2.45 Å) and 6 Al (4 at 2.82, 1 at 2.84 and 1 at 2.86 Å)"}, "lowest_mixture_of_other_formulas": [{"formula": "CoAl", "space_group": "Pm-3m", "share_of_atoms": 0.8, "formation_energy_eV_per_atom": -0.537, "structure_is_from": "the Materials Project"}, {"formula": "Co", "share_of_atoms": 0.1}, {"formula": "Cr", "share_of_atoms": 0.1}], "energy_above_that_mixture_meV_per_atom": 43}, "notes_on_the_results": {"notes": ["The magnetic order is undecided, since the lowest states are too close to rank with confidence."]}, "run_times": {"relaxation_and_ground_state": ["The learned potential PET-OMat, first guess at the structure, which DFT may not use (10 atoms): 9 s on 4 vCPUs (AMD EPYC).", "r²SCAN single point, 8 runs (10 atoms): from 10 s (392 k-points, light settings) to 38 s (784 k-points, spin-polarised) on 4 vCPUs (AMD EPYC), summing to 3.1 min.", "r²SCAN single point, 17 runs (spin-polarised): from 10 s (20 atoms, 196 k-points, light settings) to 2.1 min (40 atoms, 196 k-points) on 16 vCPUs (AMD EPYC), summing to 7.6 min.", "r²SCAN relaxation, 4 runs (spin-polarised): from 12 s (10 atoms, 324 k-points, 6 steps) to 2.0 min (40 atoms, 100 k-points, 5 steps) on 16 vCPUs (AMD EPYC), summing to 3.0 min.", "r²SCAN single point, 3 runs (10 atoms, spin-polarised, light settings): from 4.8 min (507 k-points) to 5.6 min (392 k-points) on 4 vCPUs (AMD EPYC), summing to 16 min.", "r²SCAN single point with band energies (10 atoms, 784 k-points, bands at 198 k-points, spin-polarised): 21 s on 16 vCPUs (AMD EPYC).", "Together these used 4.2 vCPU-hours."]}}